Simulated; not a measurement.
{"formula": "LiTaN2", "space_group": "C2/c", "property": "refractive index and optical absorption", "method": {"name": "r²SCAN by independent particles, moved to HSE06's gap, without excitons, local fields, phonons or spin–orbit coupling", "program": "dft", "known_error": "In our tests on 54 crystals with direct gaps over 1.2 eV, it missed the refractive index measured below the gap by 3% on average, while Abbe numbers were about a quarter too high, and absorption near the edge was often only half the measured."}, "notes": ["The onsets share the error of HSE06's gap. In our tests on 150 semiconductors to which it gave 1 to 4 eV, HSE06 missed the measured gap by 0.3 eV on average, and was up to about 1 eV too narrow in ionic ones.", "The remaining notes are on the crystal's structure and ground state.", "The gap in r²SCAN is typically 20 to 30% too narrow, by our tests."], "caution": "Some of these results are doubtful; see the notes after them.", "values": {"refractive_index_at_long_wavelengths": 2.94, "electronic_permittivity": 8.64, "refractive_index_at_589_nm": 3.27, "refractive_index_at_589_nm_by_polarisation": {"at 55° from a": 3.06, "along b": 3.36, "at 23° from c": 3.4}, "birefringence_at_long_wavelengths": 0.252, "birefringence_at_589_nm": 0.34, "abbe_number": null, "onset_of_direct_absorption_at_1_per_μm_eV": 2.64, "onset_above_band_gap_eV": 0.91, "onset_of_direct_absorption_at_10_per_μm_eV": 2.91, "direct_absorption_at_589_nm_per_μm": 0.11, "efficiency_of_an_ideal_solar_cell_0.5_μm_thick_by_direct_absorption_percent": 8.6}, "structure": {"cell": {"a": 5.984, "b": 11.949, "c": 5.386, "beta": 121.9}, "sites": [["Li", "4e", 0, 0.0539, 0.25], ["Li", "4e", 0, 0.822, 0.25], ["Ta", "4e", 0, 0.3052, 0.25], ["Ta", "4e", 0, 0.5663, 0.25], ["N", "8f", 0.2121, 0.4367, 0.2059], ["N", "8f", 0.2307, 0.3115, 0.7108]], "relaxed_in": "r²SCAN", "starting_structure": "a calculated one from the Alexandria database"}, "ground_state": {"method": "r²SCAN", "program": "dft", "energy_above_hull_meV_per_atom": 9, "magnetic_order": "none"}, "notes_on_the_results": {"notes": ["Every transition is moved up by 0.57 eV, which makes the least direct gap 1.72 eV, as in HSE06. That is also its band gap.", "The transition across r²SCAN's least direct gap, at Γ, is forbidden or nearly so: its Kane energy 2|p|²/m is under 0.01 eV. The first transition at that point whose mean Kane energy is 1 eV or more lies 1.19 eV higher.", "Direct absorption that is under 1 per μm, but can still matter in a thick piece, begins at the least direct gap of 1.72 eV.", "Some polarisation reaches 1 per μm at 2.59 eV, and at 2.70 eV all of them do, a spread of 0.11 eV. The first polarisation lies at 48° from a and the last at 11° from c, 63° apart.", "Up to 9 eV, the mean ε₂, smoothed by 0.1 eV, has a peak of 13 at 3.4 eV.", "Light of 589 nm lies above the direct gap, so the index there is the real part of a complex one, which we haven't tested and which can change fast with the wavelength. The mean index rises by 0.3956 from 656 to 486 nm, for an Abbe number of 5.8, which doesn't count, since the crystal absorbs at or near those wavelengths.", "Sunlight (AM1.5G) offers 21.8 mA/cm² above the band gap of 1.72 eV, of which a film 500 nm thick on a mirror, with no reflection at its front, absorbs 6.7. With only the radiative loss of a perfect absorber with that gap, a film's efficiency would be 8.6%.", "Spin–orbit coupling, which is left out, narrows the least direct gap by 0.05 eV, and may move the onsets by as much.", "The remaining notes are on the crystal's structure and ground state.", "The crystal lies 9 meV per atom above another structure of this formula, one from the Materials Project in space group I4_1/amd."]}, "run_times": {"this_property": ["HSE06 single point with band energies (16 atoms, 5×5×5 k-mesh, bands at 7 k-points): 16 s on 16 vCPUs (AMD EPYC).", "r²SCAN single point with independent-particle optics (16 atoms, 108 k-points, 112 bands, k·p interpolation between the k-points): 77 s on 4 vCPUs (Intel Xeon).", "r²SCAN single point with independent-particle optics (16 atoms, 108 k-points, 1 k-point for the optics, 40 empty bands): 13 s on 4 vCPUs (AMD EPYC).", "Together these used 10 vCPU-minutes."]}}